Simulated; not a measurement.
{"formula": "Pd5AgP", "space_group": "P4/mmm", "property": "surface energy and work function", "of": {"face": "(1 0 1)", "terminations": ["Pd, with Pd at 0.69 Å and Pd at 1.02 Å beneath it as cut", "Pd, with Pd at 0.34 Å and AgP at 1.02 Å beneath it as cut"]}, "method": {"name": "r²SCAN on a slab", "program": "dft", "known_error": "In our r²SCAN tests, work functions were 0.2 eV too low on average and up to 0.7 (37 faces of 16 crystals), and five elements' mean surface energies within 21% of measurement; compounds' are untested."}, "notes": ["The surface stress is rough: in our test on one face of a metal, it went from 0.8 to 1.9 N/m with the mesh and the thickness.", "The cut breaks 28.8 Pd–Pd (2.78 to 2.85 Å), 12.8 Pd–Ag (2.78 to 2.85 Å) and 6.4 Pd–P (2.41 Å) bonds per nm², for the two new faces together.", "The slab's two sides differ, so its energy and stress are their means, and any pair of numbers is in the order of the terminations.", "The slab is bare and stoichiometric. A learned potential (PET-OMat) chose its cut and starting positions, from which r²SCAN relaxed it, with its middle held. A reconstruction may have been missed, and no other thickness was tried."], "structure": {"cell": {"a": 3.931, "c": 6.917}, "sites": [["Pd", "1a", 0, 0, 0], ["Pd", "4i", 0, 0.5, 0.2992], ["Ag", "1c", 0.5, 0.5, 0], ["P", "1b", 0, 0, 0.5]], "relaxed_in": "r²SCAN", "starting_structure": "a calculated one from the Materials Project", "slab": {"atoms": 28, "thickness_A": 13.7, "surface_cell": {"a": 3.93, "b": 7.96, "gamma": 90.0}}}, "values": {"mean_surface_energy_J_per_m2": 1.43, "work_function_eV": [4.58, 4.54], "mean_tensile_surface_stress_averaged_over_directions_N_per_m": 1.6, "outer_atoms_move_out_from_slab_middle_A": [{"Pd": -0.13}, {"Pd": -0.1}]}, "ground_state": {"method": "r²SCAN", "program": "dft", "energy_above_hull_meV_per_atom": 6, "magnetic_order": "none"}, "notes_on_the_results": {"notes": ["Another cut of this face gives 1.43 J/m²."]}, "run_times": {"this_property": ["The learned potential PET-OMat, first guess at the structure, which DFT may not use (7 atoms): 7 s on 4 vCPUs (AMD EPYC).", "The learned potential PET-OMat, screening and relaxations of candidate slabs, 4 runs (at most 112 atoms): from 30 s (1 face) to 5.0 min (13 faces) on 16 vCPUs, summing to 6.7 min.", "r²SCAN relaxation in a fixed cell, 5 runs (cell with vacuum): from 69 s (28 atoms, 49 k-points, 4 steps) to 98 s (56 atoms, 30 k-points, 4 steps) on 16 vCPUs (AMD EPYC), summing to 6.6 min.", "r²SCAN single point, 8 runs: from 19 s (14 atoms, 10×10×10 k-mesh) to 1.8 min (56 atoms, 56 k-points, cell with vacuum) on 16 vCPUs (AMD EPYC), summing to 8.8 min.", "r²SCAN single point, 2 runs (7 atoms): 40 s (1,904 k-points) and 55 s (1,862 k-points) on 4 vCPUs (AMD EPYC).", "Together these used 6.0 vCPU-hours.", "These runs were for 5 cuts of its faces together."]}}